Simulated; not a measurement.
{"formula": "HfS2", "space_group": "R-3m", "property": "point defect", "of": {"defect": "Cl on S's site", "site": ["S", "6c", 0, 0, 0.2106]}, "method": {"name": "HSE06 supercell at one k-point, with the atoms held where r²SCAN+rVV10 left them after a search in PBEsol, and corrected for its size", "program": "VASP 6.6.1, with our DFT code for the band gap and the permittivities, and pydefect 0.10.1 for the correction", "known_error": "Twenty donors' levels were 0.13 eV from measured ones on average, but the eight deeper than 0.1 eV were 0.3 off and the worst 1.2."}, "notes": ["Only the nearest neighbours are listed, so longer bonds may be left out.", "The remaining notes are on the crystal's structure and ground state.", "The gap in r²SCAN+rVV10 is typically 20 to 30% too narrow, by our tests."], "caution": "Some of these results are doubtful; see the notes after them.", "structure": {"cell": {"a": 3.632, "c": 35.655}, "sites": [["Hf", "6c", 0, 0, 0.0824], ["S", "6c", 0, 0, 0.2106], ["S", "6c", 0, 0, 0.3755]], "relaxed_in": "r²SCAN+rVV10", "starting_structure": "a calculated one from the Alexandria database"}, "values": {"host_band_gap_eV": 1.82, "stable_charges": [1, 0], "transition_levels": [{"charges": "+1/0", "above_valence_band_eV": null, "below_conduction_band_eV": null}]}, "ground_state": {"method": "r²SCAN+rVV10", "program": "our DFT code", "energy_above_hull_meV_per_atom": 0, "magnetic_order": "none"}, "notes_on_the_results": {"notes": ["Charges from +1 to −1 were calculated, in a supercell of 48 atoms whose images lie 9.6 Å apart. There, at one mean-value k-point, away from Γ, VASP relaxed nine defect structures with PBEsol, and then, with r²SCAN+rVV10, the best at each charge that the defect held. A relaxation stops, often at its first step in the second functional, once it is predicted to gain under 4 meV more in the first or 8 meV in the second, and that gain is counted. One that runs out of steps may have up to 50 meV left. The size correction (after Kumagai and Oba) uses a static permittivity of 5 to 36 by axis. Of two sites it is on the one that is lowest at a charge of +1, by 0.02 eV in PBEsol. Its other charges were started only there, and on another site its levels may differ.", "VASP then ran HSE06 on two of the defect's structures and on the perfect cell, with the atoms held. Those are the states that were stable in r²SCAN or might become so, and the hybrid hasn't tested any other charge. The valence-band top is the perfect cell's highest level, moved by r²SCAN's step from its k-point to the true top, and the gap of 1.8 eV is HSE06's by our DFT code. These values leave out spin–orbit coupling, which hardly changes the ground state's gap.", "A carrier is widely spread in the hybrid. In so small a cell its exchange with itself and the size correction then make its level too deep, so that isn't settled.", "As the Fermi level rises through the gap, the defect's charge goes from +1 to 0. (+1/0) isn't settled, and came out 1.77 eV above the valence-band top and 0.04 eV below the conduction-band bottom. No negative state was found to be stable in the gap.", "Counting from the valence-band top, the study from r²SCAN+rVV10's energies, in the same gap, has (+1/0) shallow, about 0.021 eV from the conduction-band bottom by a hydrogen-like model.", "At a charge of +1, it has 3 Hf at 2.69 Å, where S had 3 Hf at 2.54 Å. At a charge of 0, with one unpaired electron and 87% of the atoms' spin on eight Hf, it has 3 Hf at 2.69 Å, where S had 3 Hf at 2.54 Å.", "At a charge of 0 a carrier has a wide orbital, which in so small a cell gains up to 0.12 eV too much by exchange with itself, so it may be bound that much less.", "At a charge of −1 the extra electrons spread widely from each of the search's usual starting structures that settled in PBEsol, whose conduction band lies too low. So four distorted starting structures were relaxed again at a k-point where that band lies 0.15 eV higher. None gave a settled structure with those electrons localised in the gap. A DX centre isn't ruled out."]}, "run_times": {"this_property": ["Our DFT code, r²SCAN single point, 2 runs (6 atoms): 6 s (100 k-points) and 9 s (338 k-points) on 4 vCPUs (AMD EPYC).", "Our DFT code, r²SCAN single point with band energies, 4 runs (6 atoms): from 6 s (100 k-points, bands at 39 k-points) to 9 s (100 k-points, bands at 61 k-points) on 4 vCPUs (AMD EPYC), summing to 29 s.", "Our DFT code, HSE06 single point with band energies, 2 runs (6 atoms, 128 k-points): 23 s (bands at 1 k-point) and 40 s (bands at 2 k-points) on 16 vCPUs (AMD EPYC).", "Our DFT code, r²SCAN DFPT Γ-point phonons, permittivity and Born charges with their ground state (6 atoms, 128 k-points, further k-points of its own for the field's response): 25 s on 16 vCPUs (AMD EPYC).", "pydefect, finite-size charge corrections, 9 runs: 2 to 4 s each on 4 vCPUs, summing to 27 s.", "Its runs, timed or not, include those on the perfect crystal, and the semilocal search for the defect's structures."]}}